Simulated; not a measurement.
{"formula": "Sr3O2F", "space_group": "Cmcm", "property": "optical response and colour of a metal", "method": {"name": "r²SCAN", "program": "dft", "known_error": "In our tests on 21 metals, its reflectance near 633 nm missed the measured one by 4 percentage points in the median, but by 19 to 28 in copper, TiN and AuAl₂, and in an earlier test by 38 in VN."}, "notes": ["The spectrum is that of independent particles, without local fields or spin–orbit coupling. The free electrons' damping isn't calculated, but taken as 0.1 eV. The transitions between bands are smeared by 0.1 eV, and their lifetimes, which would smooth peaks and dips, are left out.", "A reflectance is a flat surface's at normal incidence, and the colour is that of its mirror reflection in daylight. They and ε are means over polarisations. The film is free-standing and has that mean ε, and the sunlight is AM1.5G. The sphere is far smaller than the wavelength, and a value for a range is a mean over photon energy.", "The lowest plasmon is taken as the first energy at which ε₁ rises through zero with an ε₂ under 2, or under 5 if that zero is sharp. The strongest peak of energy loss can lie far higher."], "caution": "The crystal's structure or ground state is in some doubt; see the notes after the results.", "values": {"unscreened_plasma_energy_of_free_electrons_eV": 1.77, "least_unscreened_plasma_energy_over_polarisations_eV": 1.0, "polarisation_of_plasmon_and_onset": "along c", "lowest_plasmon_eV": 1.61, "interband_onset_eV": 4.79, "width_of_clear_window_above_plasmon_eV": 3.18, "reflectance_percent": {"450 nm": 8, "550 nm": 12, "633 nm": 13, "650 nm": 16}, "permittivity_at_633_nm": {"ε1": 1.4, "ε2": 0.44}, "interband_ε2": {"0.5 eV": 0.06, "0.75 eV": 2.1, "1 eV": 5.8, "1.25 eV": 6.0, "1.5 eV": 1.6, "2 eV": 0.42, "3 eV": 0.89, "5 eV": 1.2}, "colour_CIELAB": {"L*": 38, "a*": 6, "b*": 10, "C*": 12}, "sunlight_absorbed_by_an_opaque_piece_percent": 72, "daylight_through_a_10_nm_film_percent": 93, "width_of_hyperbolic_range_eV": 0.81, "absorption_of_a_small_sphere_in_water_um2_per_um3": {"400 to 700 nm": 6.4, "700 to 1350 nm": 22}, "mean_interband_ε2_from_800_to_2500_nm": 3.6}, "structure": {"cell": {"a": 13.812, "b": 7.846, "c": 5.056}, "sites": [["Sr", "4c", 0, 0.223, 0.25], ["Sr", "8g", 0.1843, 0.8428, 0.25], ["O", "8g", 0.1731, 0.1546, 0.25], ["F", "4c", 0, 0.8822, 0.25]], "relaxed_in": "r²SCAN", "starting_structure": "a calculated one from the Alexandria database"}, "ground_state": {"method": "r²SCAN", "program": "dft", "energy_above_hull_meV_per_atom": 100, "magnetic_order": "none"}, "notes_on_the_results": {"notes": ["The free electrons' plasma energy is 1.77 eV (1.1 along a, 1.0 along b and 2.7 along c). The plasmon is given for light polarised along c, where the crystal conducts best. With the transitions between bands, the lowest plasmon lies at 1.61 eV, where that polarisation's ε₁ rises through zero and ε₂, with the free electrons' part, is 0.21. By axis, the lowest plasmons are: 2.24 eV (a zero at 0.33 eV is too damped) along a, 0.44 eV along b and 1.61 eV along c.", "Up to 8 eV, the mean ε₂ of the transitions between bands has local peaks of 6.2 at 1.1 eV, 1.2 at 2.8 eV and 1.5 at 5.3 eV. For light polarised along c, the ε₂ of the transitions between bands first reaches 1 at 4.79 eV. It stays under 1 from the plasmon up to 4.79 eV, which is a clear window of 3.18 eV.", "At 633 nm, by axis, ε is −0.39 + 0.94i along a, 3.8 + 0.27i along b and 0.96 + 0.11i along c. Depending on the polarisation, it reflects 29% along a, 10% along b and 0% along c, a contrast of 28 points by the unrounded values.", "Between 0.5 and 5 eV, a small sphere of it in water absorbs with its most prominent peak at 1.07 eV, where its cross-section for each volume is 61 μm² per μm³ and ε is −3.5 + 0.66i for the polarisation that absorbs most. The sphere's plasmon needs ε₁ near −3.5 and a small ε₂.", "From 0.37 eV to 1.18 eV the crystal is hyperbolic: ε₁ is negative for one polarisation and positive for another, and in both larger in size than ε₂. The loss matters least at 0.84 eV, where ε is 15 + 14i along a, 4.2 + 0.48i along b and −7.4 + 1.2i along c. Its lower end is set by the positive ε₁, and just beyond it ε is 1.8 + 2.3i along a. Its upper end is set by the positive ε₁, and just beyond it ε is 4.6 + 5.0i along b. The next widest such range is from 1.45 to 1.85 eV.", "The remaining notes are on the crystal's structure and ground state.", "The ground state's bands, in r²SCAN, touch or overlap only slightly, and that functional can close a real gap."]}, "run_times": {"this_property": ["r²SCAN single point with independent-particle optics (12 atoms, 252 k-points, 126-point k-mesh for the optics, 157 bands, k·p interpolation between the k-points): 1.9 min on 4 vCPUs (Intel Xeon)."]}}